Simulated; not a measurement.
{"formula": "La2NiPN", "space_group": "P2_1/m", "property": "relaxed structure and formation energy", "method": {"name": "r²SCAN", "program": "dft", "known_error": "On compounds other than oxides and halides in our tests, it missed measured formation enthalpies by 0.06 eV per atom and volumes by 1.6% on average. Its competing phases and elements may have used any of our builds. Put on one zero, their energies agreed within 0.13 meV per atom in nine of ten, but about one magnetic run in fifty ended in another state."}, "notes": ["A learned potential took the relaxation's first steps, and DFT finished it. No distortion of lower symmetry was looked for, except any that an order of spins or orbitals brings, so the crystal may be unstable against one.", "The hull is built from a list of measured and predicted phases of these elements, in the same method. Most of those were relaxed by a learned potential and then loosely by DFT, which in a few left the potential's cell as it was.", "In our tests the cohesive energies of 22 transition metals missed by 0.4 eV per atom on average, and a compound carries its elements' errors in proportion.", "The states at the Fermi level are averaged over about 0.1 eV.", "A label such as La1 counts that element's sites, in the structure's order.", "Our list of phases has no other structure of this formula, so none was compared."], "values": {"formation_energy_eV_per_atom": -1.334, "energy_above_hull_meV_per_atom": 45, "cohesive_energy_eV_per_atom": 5.47, "band_gap_eV": 0.0, "states_at_fermi_level_per_eV_per_atom": 0.26, "unenhanced_sommerfeld_coefficient_mJ_per_K2_per_mol_of_atoms": 0.61, "density_g_per_cm3": 6.49, "volume_Å3_per_atom": 19.52, "magnetic_order": "none", "dimensions_of_bonding": 3, "is_polar": false, "nearest_neighbours_Å": {"Ni–N": 1.92, "Ni–P": 2.31, "La–N": 2.37}, "neighbours": {"La1": "2 N at 2.62 Å (98° apart), 3 Ni (1 at 3.00 and 2 at 3.02 Å), 4 P (2 at 3.09, 1 at 3.21 and 1 at 3.30 Å) and 5 La (1 at 3.47, 2 at 3.89 and 2 at 3.95 Å) [LaN₂P₄ octahedron, angles 78 to 99°]", "La2": "3 N (1 at 2.37 and 2 at 2.69 Å), 3 Ni (1 at 2.94 and 2 at 3.10 Å), 3 P (2 at 3.14 and 1 at 3.32 Å) and 9 La at 3.47 to 3.95 Å [LaN₃P₃ octahedron, uneven bonds, angles 75 to 106°]", "Ni": "1 N at 1.92 Å, 2 P at 2.31 Å and 6 La at 2.94 to 3.10 Å [NiNP₂ trigonal plane]", "P": "2 Ni at 2.31 Å (117° apart) and 7 La at 3.09 to 3.32 Å", "N": "1 Ni at 1.92 Å and 5 La (1 at 2.37, 2 at 2.62 and 2 at 2.69 Å)"}, "shortest_distances_of_other_pairs_Å": {"Ni–Ni": 3.95}, "lowest_mixture_of_other_formulas": [{"formula": "LaNiP", "space_group": "P6_3/mmc", "share_of_atoms": 0.6, "formation_energy_eV_per_atom": -1.277}, {"formula": "LaN", "space_group": "I4mm", "share_of_atoms": 0.4, "formation_energy_eV_per_atom": -1.531, "structure_is_from": "our own calculations"}], "energy_above_that_mixture_meV_per_atom": 45}, "structure": {"cell": {"a": 6.376, "b": 3.955, "c": 8.112, "beta": 107.42}, "sites": [["La", "2e", 0.2125, 0.25, 0.3893], ["La", "2e", 0.2255, 0.25, 0.9643], ["Ni", "2e", 0.5244, 0.25, 0.7497], ["P", "2e", 0.6728, 0.25, 0.3032], ["N", "2e", 0.8402, 0.25, 0.8315]], "relaxed_in": "r²SCAN", "before_relaxation": {"source": "a calculated one from the Alexandria database", "space_group": "P2_1/m", "cell": {"a": 6.388, "b": 3.948, "c": 8.125, "beta": 107.35}, "sites": [["La", "2e", 0.2106, 0.25, 0.3895], ["La", "2e", 0.2254, 0.25, 0.9639], ["Ni", "2e", 0.5257, 0.25, 0.7497], ["P", "2e", 0.6753, 0.25, 0.3045], ["N", "2e", 0.8415, 0.25, 0.8319]]}}, "notes_on_the_results": {"notes": ["Through its 4 P and 2 N, La1 shares a face with 1 La, edges with 9 La and 3 Ni, and corners with 11 La (La–N/P–La 123 to 164°) and 4 Ni. Through its 3 P and 3 N, La2 shares a face with 1 La, edges with 9 La and 3 Ni, and corners with 9 La (La–N/P–La 123 to 164°) and 3 Ni. Through its 2 P and 1 N, Ni shares edges with 6 La, and corners with 7 La and 2 Ni (Ni–P–Ni 117°).", "The formation energy is relative to double hcp La, ferromagnetic fcc Ni, black P (measured enthalpies usually start from red P or else from white P, which lies higher) and N₂ molecules.", "The LaN in the mixture lies 12 meV per atom below a measured form, which is in space group Fm-3m (COD 1537959).", "No lower state came from starting with parallel or opposed spins.", "It has no gap, as the valence and conduction bands overlap, by at least 0.27 eV."]}, "run_times": {"relaxation_and_ground_state": ["The learned potential PET-OMat, first guess at the structure, which DFT may not use (10 atoms): 8 s on 4 vCPUs (AMD EPYC).", "r²SCAN single point, 5 runs (10 atoms): from 12 s (168 k-points, light settings) to 18 s (192 k-points, light settings) on 4 vCPUs (AMD EPYC), summing to 77 s.", "r²SCAN single point, 9 runs: from 7 s (10 atoms, 168 k-points, spin-polarised, light settings) to 18 s (20 atoms, 96 k-points, spin-polarised, light settings) on 16 vCPUs (AMD EPYC), summing to 1.9 min.", "r²SCAN relaxation (10 atoms, 200 k-points, 7 steps): 14 s on 16 vCPUs (AMD EPYC).", "r²SCAN single point with band energies, 2 runs (10 atoms, 240 k-points): 17 s (bands at 324 k-points) and 40 s (bands at 1,070 k-points) on 16 vCPUs (AMD EPYC).", "r²SCAN single point with band energies, 2 runs (10 atoms, 240 k-points): 20 s (bands at 15 k-points) and 21 s (bands at 20 k-points) on 4 vCPUs (AMD EPYC).", "Together these used 58 vCPU-minutes."]}}